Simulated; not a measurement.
{"formula": "YBi2PuO8", "space_group": "C2/m", "property": "refractive index and optical absorption", "method": {"name": "r²SCAN by independent particles, moved to HSE06's gap, without excitons, local fields, phonons or spin–orbit coupling", "program": "dft", "known_error": "We have no test on magnets, and in our tests on 54 other crystals with direct gaps over 1.2 eV, it missed the refractive index measured below the gap by 3% on average."}, "notes": ["In a magnet one shift for all transitions is crude, and those within an ion's own shell, which colour many such crystals, are missing. With Bi and Pu, spin–orbit coupling could lower the edge by anything from almost nothing to about 1.2 eV, and no value from this spectrum is corrected for that. If p, d or f levels of Bi and Pu form a band edge, spin–orbit coupling mixes them, which can brighten a weak or forbidden transition, though not one that parity forbids, and can shrink the spread between polarisations. r²SCAN misplaces the f levels of Pu, so the transitions from or to them are unreliable.", "Spin–orbit coupling, which is left out, splits a partly filled f shell, and may change the gap and this spectrum markedly.", "The onsets share the error of HSE06's gap. We have no test on such magnets, and in our tests on four magnetic dioxides of actinides HSE06 missed the measured gap by 0.3 eV on average.", "The remaining notes are on the crystal's structure and ground state.", "A partly filled 5f shell has several states in r²SCAN, and a calculation can end in one that is up to 0.1 eV per atom above the lowest, with another gap and another ranking of the magnetic orders.", "r²SCAN puts the filled 5f levels of plutonium too high and the empty ones too low, so the real gap may be much wider than r²SCAN's, as it was by 1.5 to 2 eV in our tests of three dioxides.", "With spin–orbit coupling a gap in r²SCAN is usually too narrow, so it needn't be nearer the real one than the gap without.", "r²SCAN can choose the wrong magnetic order, or give one to a crystal that really has none."], "caution": "The crystal's structure or ground state is in some doubt; see the notes after the results.", "structure": {"cell": {"a": 7.538, "b": 7.407, "c": 6.988, "beta": 92.04}, "sites": [["Y", "2a", 0, 0, 0], ["Bi", "4i", 0.4745, 0, 0.7632], ["Pu", "2c", 0, 0, 0.5], ["O", "4g", 0, 0.3093, 0], ["O", "4h", 0, 0.2511, 0.5], ["O", "4i", 0.1628, 0, 0.2882], ["O", "4i", 0.1916, 0, 0.7565]], "relaxed_in": "r²SCAN", "starting_structure": "a calculated one from the Alexandria database"}, "values": {"refractive_index_at_long_wavelengths": 2.3, "electronic_permittivity": 5.3, "refractive_index_at_589_nm": 2.67, "refractive_index_at_589_nm_by_polarisation": {"at 43° from a": 2.42, "at 41° from c": 2.63, "along b": 2.93}, "birefringence_at_long_wavelengths": 0.216, "birefringence_at_589_nm": 0.517, "abbe_number": null, "onset_of_direct_absorption_at_1_per_μm_eV": 2.15, "onset_above_band_gap_eV": 0.12, "onset_of_direct_absorption_at_10_per_μm_eV": 2.4, "direct_absorption_at_589_nm_per_μm": 0, "efficiency_of_an_ideal_solar_cell_0.5_μm_thick_by_direct_absorption_percent": 18.6}, "ground_state": {"method": "r²SCAN", "program": "dft", "energy_above_hull_meV_per_atom": 93, "magnetic_order": "antiferromagnetic"}, "notes_on_the_results": {"notes": ["Every transition is moved up by 0.86 eV, which makes the least direct gap 2.11 eV, as in HSE06. The band gap in HSE06 is 2.02 eV, and without phonons nothing is absorbed between the two.", "The transition across r²SCAN's least direct gap is forbidden or nearly so: its Kane energy 2|p|²/m is under 0.01 eV. No transition at that point up to 3.0 eV higher has a mean Kane energy of 1 eV.", "Some polarisation reaches 1 per μm at 2.13 eV, and at 2.29 eV all of them do, a spread of 0.17 eV. The first polarisation lies along b and the last at 26° from c, 90° apart.", "Up to 9 eV, the mean ε₂, smoothed by 0.1 eV, has peaks of 2.1 at 2.5 eV, 3.4 at 3.5 eV, 5.9 at 7.1 eV and 5.7 at 7.9 eV.", "The mean index rises by 0.0009 from 656 to 486 nm, for an Abbe number of 1792.4, which doesn't count, since the crystal absorbs at or near those wavelengths.", "Sunlight (AM1.5G) offers 14.1 mA/cm² above the band gap of 2.02 eV, of which a film 500 nm thick on a mirror, with no reflection at its front, absorbs 11.7 by direct transitions. With only the radiative loss of a perfect absorber with that gap, a film's efficiency would be 18.6%.", "The remaining notes are on the crystal's structure and ground state.", "The ground state's moments on plutonium are the spins alone, without the orbital moments that spin–orbit coupling brings. The real moments on plutonium, and their order, may be quite different, or they may vanish."]}, "run_times": {"this_property": ["HSE06 single point with band energies, 2 runs (24 atoms, 16 k-points, bands at 3 k-points, spin-polarised): 6.5 to 7.5 min each on 16 vCPUs (Intel Xeon).", "PBEsol+U single point, 2 runs (24 atoms, 8 k-points, spin-polarised): 21 to 30 s each on 4 vCPUs (Intel Xeon).", "PBEsol+U search for the lowest filling of the orbitals (24 atoms, 8 k-points, spin-polarised, light settings): 2.5 min on 4 vCPUs (Intel Xeon).", "r²SCAN single point with independent-particle optics, 2 runs (24 atoms, 5×5×5 k-mesh, spin-polarised): 28 s (1 k-point for the optics, 66 empty bands) and 24 min (114 empty bands, k·p interpolation between the k-points) on 16 vCPUs.", "Together these used 10 vCPU-hours."]}}